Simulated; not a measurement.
{"material": "amorphous Si₈₁Al₁₉ oxynitride with 70% N", "family": "silicate glasses and oxynitrides", "design": {"base": "Si", "second": "Al", "second_percent": 19, "third": null, "third_percent": 0, "fourth": null, "fourth_percent": 0, "nitrogen": 70}, "nominal_atomic_percent": {"Al": 7.88, "N": 40.97, "O": 17.56, "Si": 33.59}, "method": "One cell of this glass, which learned potentials quenched from the melt and DFT then relaxed. One cell's values scatter about the glass's. Springs kept the hot anions from pairing. So fast a quench leaves more disorder than a real glass has, and the composition may really crystallise or unmix. VASP then calculated the cells in r²SCAN+rVV10 at one k-point, without spin. A cell counts as relaxed if no force is over 0.15 eV/Å. A learned potential proposes how the ions follow a strain or a field, and directions in which it slides are pinned. That can leave one cell's modulus a fifth too high. The moduli are Voigt's averages, an upper bound. Neighbours are counted within 1.32 times the cation's usual distance to its three nearest anions, and their means are over the cations. The mean bond length averages each kind of bond's median. The formation energy is from the elements' crystals and molecules, whose runs had their own cutoff and k-meshes, with no correction. The electrons' responses are plain r²SCAN's. The spectrum is of independent electrons on a finer mesh, with the empty bands raised by HSE06's shift. Tauc's line is fitted where α is 30,000 to 200,000 per cm, and no gap is given where it ends well below the cells' lowest transitions. The index is at 633 nm, from ε∞ in a finite field, with that spectrum's dispersion.", "check_against_measurements": {"summary": "Against measurements on dense films and bulk glasses of oxides and oxynitrides, this method's mean error, and its root-mean-square error in a change, were: density 1% low and 5% (45 cases); Young's modulus 18% low and 21% (29 cases); index 1% high and 3% (34 cases); dielectric constant κ 3% low and 37% (76 cases); Tauc gap 13% low and 23% (31 cases, and 1 with no value). Over amorphous materials of all sorts, they were 1% high and 2% for 50 bond lengths, and 1% high and 13% for 53 coordination numbers. No formation energy or thermal conductivity was compared.", "properties": {"density": {"bar": "met", "least_change_taken_as_resolved": "12%"}, "Young's modulus": {"bar": "missed, with an error in a change of 21% (23% among films), against a bar of 11% and 64% for predicting no change", "least_change_taken_as_resolved": "26%"}, "refractive index": {"bar": "missed, with an error in a change of 4.1% among films, against a bar of 3.5% and 19% for predicting no change", "least_change_taken_as_resolved": "7%"}, "dielectric constant κ": {"bar": "missed, with an error in a change of 37% (45% among films), against a bar of 15% and 90% for predicting no change", "least_change_taken_as_resolved": "45%"}, "Tauc gap": {"bar": "missed, with an error in a change of 23%, against a bar of 9% and 39% for predicting no change", "least_change_taken_as_resolved": "26%"}, "mean bond length": {"bar": "missed, with an error in a change of 2.7% among films, against a bar of 2% and 22% for predicting no change", "least_change_taken_as_resolved": "4%"}, "mean coordination number": {"bar": "missed, with an error in a change of 13% (15% among films), against a bar of 10% and 69% for predicting no change", "least_change_taken_as_resolved": "17%"}}}, "atoms_in_the_cell": {"Al": 8, "N": 40, "O": 18, "Si": 33}, "density_g_per_cm3": 2.957, "youngs_modulus_gpa": 204.141, "mean_coordination": 4.049, "mean_bond_length_angstrom": 1.743, "formation_energy_ev_per_atom": -1.616, "bulk_modulus_gpa": 142.077, "shear_modulus_gpa": 80.974, "failures": [], "structure_from_the_learned_potential": {"cubic_cell_side_angstrom": 10.405, "positions_angstrom": {"Al": [[9.311, 9.55, 8.437], [1.345, 1.033, 7.207], [2.247, 6.398, 4.795], [1.415, 1.395, 2.221], [4.752, 4.666, 4.783], [3.845, 4.872, 7.482], [7.549, 7.35, 4.634], [2.208, 5.862, 9.419]], "N": [[5.818, 7.757, 5.159], [5.568, 5.031, 3.123], [6.134, 4.26, 5.973], [1.654, 9.565, 7.165], [0.122, 8.431, 9.372], [3.064, 1.225, 3.167], [3.5, 0.984, 6.134], [7.512, 8.701, 0.86], [5.326, 8.287, 9.608], [7.845, 6.364, 6.156], [1.347, 7.044, 6.261], [7.557, 4.61, 8.419], [1.915, 7.286, 3.17], [7.549, 9.978, 8.806], [7.344, 0.672, 2.136], [5.561, 8.107, 2.527], [1.259, 6.215, 0.446], [10.046, 7.746, 1.573], [9.034, 5.646, 0.247], [1.206, 4.81, 5.075], [6.201, 6.018, 0.318], [2.818, 9.796, 9.622], [5.415, 6.227, 7.762], [4.256, 8.778, 7.141], [6.36, 1.684, 7.072], [3.827, 5.966, 5.766], [3.339, 9.071, 4.516], [7.767, 3.58, 1.819], [9.393, 8.503, 6.917], [6.838, 2.446, 4.304], [10.264, 5.279, 2.68], [7.767, 6.409, 2.628], [7.931, 7.244, 8.869], [1.024, 1.803, 5.562], [8.759, 2.879, 6.55], [4.866, 0.63, 8.683], [0.685, 10.184, 2.688], [8.457, 8.75, 3.62], [9.918, 5.51, 7.59], [0.573, 9.16, 4.815]], "O": [[8.896, 0.751, 4.562], [6.885, 1.932, 9.998], [2.18, 1.828, 8.505], [3.619, 3.316, 4.795], [3.519, 1.841, 0.559], [10.034, 3.221, 9.006], [5.943, 10.233, 4.147], [5.342, 2.543, 2.142], [9.54, 3.237, 4.107], [1.248, 3.027, 2.789], [10.218, 0.735, 8.432], [1.182, 1.398, 0.287], [2.046, 4.925, 7.837], [4.926, 10.385, 1.471], [3.891, 5.422, 9.546], [4.211, 3.212, 7.655], [2.588, 7.417, 8.73], [9.23, 1.611, 0.51]], "Si": [[1.768, 8.986, 3.598], [8.845, 6.957, 7.366], [0.47, 4.097, 3.72], [4.614, 1.716, 7.302], [6.767, 5.367, 7.033], [7.031, 2.835, 5.993], [4.326, 9.412, 8.794], [6.389, 3.514, 2.906], [6.585, 0.974, 8.673], [2.658, 1.084, 9.844], [7.069, 8.555, 9.607], [8.767, 5.072, 1.864], [9.774, 2.195, 5.298], [8.495, 7.959, 2.104], [6.31, 9.575, 1.756], [4.816, 7.271, 6.445], [7.733, 1.976, 1.003], [4.237, 1.397, 1.956], [7.196, 0.857, 3.808], [5.086, 6.546, 9.498], [5.055, 8.779, 4.061], [9.805, 9.817, 3.825], [1.715, 8.748, 8.845], [10.222, 7.068, 0.014], [0.829, 6.584, 2.076], [2.807, 1.933, 4.758], [9.103, 3.996, 7.891], [10.278, 1.794, 9.723], [0.949, 5.467, 6.655], [7.638, 5.752, 9.746], [6.091, 6.383, 2.122], [0.547, 8.47, 6.303], [3.212, 9.676, 6.157]]}}, "structure_relaxed_by_dft": {"cubic_cell_side_angstrom": 10.379, "positions_angstrom": {"Al": [[9.278, 9.526, 8.414], [1.368, 1.031, 7.173], [2.246, 6.371, 4.782], [1.416, 1.385, 2.196], [4.732, 4.647, 4.78], [3.849, 4.872, 7.488], [7.542, 7.326, 4.624], [2.204, 5.828, 9.394]], "N": [[5.822, 7.759, 5.159], [5.546, 5.018, 3.127], [6.109, 4.24, 5.96], [1.651, 9.532, 7.152], [0.111, 8.4, 9.34], [3.055, 1.202, 3.155], [3.471, 0.983, 6.128], [7.483, 8.68, 0.872], [5.307, 8.257, 9.593], [7.83, 6.326, 6.135], [1.327, 7.024, 6.227], [7.532, 4.586, 8.401], [1.927, 7.267, 3.166], [7.519, 9.952, 8.783], [7.336, 0.678, 2.119], [5.525, 8.076, 2.515], [1.257, 6.197, 0.444], [10.025, 7.729, 1.57], [9.01, 5.642, 0.25], [1.208, 4.78, 5.067], [6.183, 5.998, 0.328], [2.804, 9.768, 9.612], [5.396, 6.21, 7.744], [4.25, 8.758, 7.132], [6.341, 1.667, 7.05], [3.825, 5.96, 5.753], [3.336, 9.044, 4.509], [7.75, 3.581, 1.816], [9.357, 8.491, 6.892], [6.824, 2.439, 4.291], [10.245, 5.272, 2.679], [7.749, 6.398, 2.636], [7.9, 7.223, 8.845], [1.019, 1.79, 5.528], [8.738, 2.867, 6.544], [4.837, 0.636, 8.676], [0.685, 10.155, 2.666], [8.43, 8.734, 3.62], [9.892, 5.5, 7.578], [0.574, 9.154, 4.801]], "O": [[8.87, 0.753, 4.548], [6.871, 1.941, 9.966], [2.175, 1.832, 8.481], [3.611, 3.3, 4.761], [3.514, 1.871, 0.553], [10.03, 3.219, 8.982], [5.928, 10.206, 4.095], [5.335, 2.539, 2.132], [9.503, 3.239, 4.098], [1.238, 3.01, 2.776], [10.196, 0.725, 8.407], [1.192, 1.389, 0.285], [2.044, 4.913, 7.812], [4.922, 10.373, 1.434], [3.886, 5.389, 9.514], [4.2, 3.208, 7.639], [2.583, 7.391, 8.717], [9.217, 1.619, 0.505]], "Si": [[1.77, 8.97, 3.582], [8.818, 6.943, 7.345], [0.469, 4.086, 3.71], [4.594, 1.712, 7.286], [6.748, 5.341, 7.015], [7.011, 2.818, 5.978], [4.312, 9.38, 8.783], [6.375, 3.508, 2.903], [6.56, 0.975, 8.653], [2.677, 1.088, 9.812], [7.047, 8.533, 9.594], [8.749, 5.066, 1.866], [9.746, 2.197, 5.288], [8.476, 7.946, 2.1], [6.288, 9.557, 1.769], [4.806, 7.263, 6.424], [7.718, 1.979, 1.0], [4.225, 1.402, 1.947], [7.187, 0.862, 3.787], [5.072, 6.526, 9.482], [5.041, 8.747, 4.05], [9.781, 9.796, 3.803], [1.705, 8.722, 8.829], [10.192, 7.047, 0.01], [0.836, 6.572, 2.073], [2.782, 1.926, 4.735], [9.079, 3.986, 7.879], [10.268, 1.787, 9.693], [0.943, 5.449, 6.638], [7.616, 5.728, 9.723], [6.068, 6.363, 2.125], [0.539, 8.452, 6.281], [3.203, 9.645, 6.145]]}}, "run_times": ["melt and quench on the learned potential PET-MAD-S 1.6 (with VASP's single points, to correct its pressure), 6 runs (99 to 101 atoms): 2,594 to 6,367 s each on 4 vCPUs (AMD EPYC, Intel Xeon).", "r²SCAN+rVV10 relaxation in VASP, 6 runs (99 to 101 atoms): 136 to 320 s each on 16 vCPUs (AMD EPYC, Intel Xeon).", "r²SCAN response to a field in VASP, 4 runs (99 to 101 atoms): 348 to 552 s each on 16 vCPUs (Intel Xeon).", "r²SCAN+rVV10 force constants in VASP, 4 runs (99 to 101 atoms): 296 to 476 s each on 16 vCPUs (AMD EPYC, Intel Xeon).", "r²SCAN+rVV10 elastic constants in VASP, 6 runs (99 to 101 atoms): 461 to 854 s each on 16 vCPUs (AMD EPYC, Intel Xeon).", "HSE06 levels in VASP, 4 runs (99 to 101 atoms): 78 to 122 s each on 16 vCPUs (Intel Xeon).", "r²SCAN optical spectrum in VASP, 4 runs (99 to 101 atoms): 352 to 514 s each on 16 vCPUs (Intel Xeon)."]}